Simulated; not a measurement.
{"formula": "CsSi2BO6", "space_group": "I4_1/acd", "property": "refractive index and optical absorption", "method": {"name": "r²SCAN by independent particles, moved to HSE06's gap, without excitons, local fields, phonons or spin–orbit coupling", "program": "dft", "known_error": "In our tests on 54 crystals with direct gaps over 1.2 eV, it missed the refractive index measured below the gap by 3% on average, while Abbe numbers were about a quarter too high, and absorption near the edge was often only half the measured."}, "notes": ["The onsets share the error of HSE06's gap. In our tests on 19 crystals other than halides to which it gave over 6 eV, HSE06 missed the measured gap, mostly an edge of absorption, by 0.65 eV on average, and was usually too narrow.", "The remaining notes are on the crystal's structure and ground state.", "The gap in r²SCAN is typically 20 to 30% too narrow, by our tests."], "structure": {"origin_choice": 2, "cell": {"a": 13.067, "c": 12.917}, "sites": [["Cs", "16f", 0.1234, 0.3734, 0.125], ["Si", "32g", 0.0912, 0.1155, 0.3367], ["B", "16f", 0.3352, 0.5852, 0.125], ["O", "32g", 0.0313, 0.1117, 0.8606], ["O", "32g", 0.1023, 0.1189, 0.2134], ["O", "32g", 0.1487, 0.0239, 0.396]], "relaxed_in": "r²SCAN", "starting_structure": "a measured one from the Crystallography Open Database"}, "values": {"refractive_index_at_long_wavelengths": 1.58, "electronic_permittivity": 2.51, "refractive_index_at_589_nm": 1.59, "refractive_index_at_589_nm_by_polarisation": {"across c": 1.59, "along c": 1.6}, "birefringence_at_long_wavelengths": 0.01, "birefringence_at_589_nm": 0.01, "abbe_number": 84, "onset_of_direct_absorption_at_1_per_μm_eV": 8.31, "onset_above_band_gap_eV": 1.14, "onset_of_direct_absorption_at_10_per_μm_eV": 9.09, "direct_absorption_at_589_nm_per_μm": 0, "efficiency_of_an_ideal_solar_cell_0.5_μm_thick_by_direct_absorption_percent": 0.0}, "ground_state": {"method": "r²SCAN", "program": "dft", "energy_above_hull_meV_per_atom": 0, "magnetic_order": "none"}, "notes_on_the_results": {"notes": ["Every transition is moved up by 1.12 eV, which makes the least direct gap 7.17 eV, as in HSE06. That is also its band gap.", "The transition across r²SCAN's least direct gap, at Γ, is forbidden or nearly so: its Kane energy 2|p|²/m is under 0.01 eV. The first transition at that point whose mean Kane energy is 1 eV or more lies 1.14 eV higher.", "Direct absorption that is under 1 per μm, but can still matter in a thick piece, begins at the least direct gap of 7.17 eV.", "The polarisations' onsets lie close together: their spread, from where one reaches 1 per μm to where all do, is 0.07 eV.", "Up to 14 eV, the mean ε₂, smoothed by 0.1 eV, has a peak of 2.7 at 10.7 eV."]}, "run_times": {"this_property": ["HSE06 single point with band energies (80 atoms, 4 k-points, bands at 2 k-points): 41 s on 32 vCPUs (AMD EPYC).", "r²SCAN single point with independent-particle optics (80 atoms, 3×3×3 k-mesh, 476 bands, k·p interpolation between the k-points): 80 s on 16 vCPUs (AMD EPYC).", "r²SCAN single point with independent-particle optics (80 atoms, 3×3×3 k-mesh, 1 k-point for the optics, 162 empty bands): 45 s on 16 vCPUs (AMD EPYC).", "Together these used 55 vCPU-minutes."]}}